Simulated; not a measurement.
{"formula": "ScSiSe3", "space_group": "R-3", "property": "point defect", "of": {"defect": "interstitial H"}, "method": {"name": "HSE06 supercell at one k-point, with the atoms held where r²SCAN+rVV10 left them after a search in PBEsol, and corrected for its size", "program": "VASP 6.6.1, with our DFT code for the band gap and the permittivities, and pydefect 0.10.1 for the correction", "known_error": "Hydrogen's levels were 0.09 eV from measured ones on average in eight semiconductors."}, "notes": ["Charges from +1 to −1 were calculated, in a supercell of 50 atoms whose images lie 10.0 Å apart. There, at one mean-value k-point, away from Γ, VASP relaxed twelve defect structures with PBEsol, and then, with r²SCAN+rVV10, the best at each charge that the defect held. A relaxation stops, often at its first step in the second functional, once it is predicted to gain under 4 meV more in the first or 8 meV in the second, and that gain is counted. One that runs out of steps may have up to 50 meV left. The size correction (after Kumagai and Oba) uses a static permittivity of 5.7 to 14.7 by axis.", "Only its likeliest places were calculated, so a lower one may have been missed. Only the nearest neighbours are listed, so longer bonds may be left out.", "The remaining notes are on the crystal's structure and ground state.", "The gap in r²SCAN+rVV10 is typically 20 to 30% too narrow, by our tests."], "structure": {"cell": {"a": 6.492, "c": 19.977}, "sites": [["Sc", "6c", 0, 0, 0.1664], ["Si", "6c", 0, 0, 0.4437], ["Se", "18f", -0.0004, 0.34, 0.5857]], "relaxed_in": "r²SCAN+rVV10", "starting_structure": "a guess, made by putting other elements into another crystal's structure, and relaxing or resizing it with learned potentials"}, "values": {"host_band_gap_eV": 2.03, "stable_charges": [1, -1], "transition_levels": [{"charges": "+1/-1", "above_valence_band_eV": 1.36, "below_conduction_band_eV": 0.67}]}, "ground_state": {"method": "r²SCAN+rVV10", "program": "our DFT code", "energy_above_hull_meV_per_atom": 0, "magnetic_order": "none"}, "notes_on_the_results": {"notes": ["VASP then ran HSE06 on three of the defect's structures and on the perfect cell, with the atoms held. Those are the states that were stable in r²SCAN or might become so, and the hybrid hasn't tested any other charge. The valence-band top is the perfect cell's highest level, moved by r²SCAN's step from its k-point to the true top, and the gap of 2.0 eV is HSE06's by our DFT code.", "As the Fermi level rises through the gap, the defect's charge goes from +1 to −1. (+1/−1) lies 1.36 eV above the valence-band top and 0.67 eV below the conduction-band bottom. It takes more than one electron at once (negative U), and there the charge 0 lies 0.41 eV higher.", "Counting from the valence-band top, the study from r²SCAN+rVV10's energies, in the same gap, has (+1/−1) at 1.26 eV.", "At a charge of +1, it has 1 Se at 1.49 Å. At a charge of −1, it has 1 Si at 1.46 Å."]}, "run_times": {"this_property": ["Our DFT code, r²SCAN single point, 2 runs (10 atoms): 7 s (50 k-points) and 13 s (196 k-points) on 4 vCPUs (AMD EPYC).", "Our DFT code, r²SCAN single point with band energies, 4 runs (10 atoms): from 7 s (98 k-points, bands at 4 k-points) to 16 s (50 k-points, bands at 65 k-points) on 4 vCPUs (AMD EPYC), summing to 48 s.", "Our DFT code, HSE06 single point with band energies (10 atoms, 81 k-points, bands at 3 k-points): 13 min on 16 vCPUs (AMD EPYC).", "Our DFT code, r²SCAN DFPT Γ-point phonons, permittivity and Born charges with their ground state (10 atoms, 81 k-points, further k-points of its own for the field's response): 57 s on 16 vCPUs (AMD EPYC).", "pydefect, finite-size charge corrections, 14 runs: 2 to 4 s each on 4 vCPUs, summing to 43 s.", "Its runs, timed or not, include those on the perfect crystal, and the semilocal search for the defect's structures."]}}